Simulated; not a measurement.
{"formula": "Ce2PtSi2", "space_group": "C2/m", "property": "band gap", "method": {"name": "HSE06, without phonons or spin–orbit coupling", "program": "dft", "known_error": "In our tests HSE06 closed several narrow gaps, of up to 0.3 eV, and an optical one of 0.75 eV. A zero can also be false where the real crystal has a lower symmetry."}, "notes": ["The remaining notes are on the crystal's structure and ground state.", "r²SCAN leaves the 4f electron of trivalent Ce at the Fermi level, which can make an insulator a metal. A partly filled 4f shell has several states in r²SCAN, and a calculation can end in one that is up to 0.1 eV per atom above the lowest.", "r²SCAN can give a metal moments that are too large, or that the real one lacks, and can choose the wrong order."], "caution": "The crystal's structure or ground state is in some doubt; see the notes after the results.", "values": {"band_gap_eV": 0.0}, "structure": {"cell": {"a": 10.996, "b": 4.267, "c": 11.235, "beta": 121.15}, "sites": [["Ce", "4i", 0.0675, 0, 0.3538], ["Ce", "4i", 0.2031, 0, 0.0942], ["Pt", "4i", 0.2401, 0, 0.6892], ["Si", "4i", 0.3779, 0, 0.4126], ["Si", "4i", 0.4927, 0, 0.8874]], "relaxed_in": "r²SCAN", "starting_structure": "a calculated one from the Alexandria database"}, "ground_state": {"method": "r²SCAN", "program": "dft", "energy_above_hull_meV_per_atom": 5, "band_gap_eV": 0.0, "band_gap_with_spin_orbit_eV": 0.0, "magnetic_order": "ferromagnetic", "kind_of_order_is_decided_in_this_method": false}, "notes_on_the_results": {"notes": ["Neither spin has a gap at the Fermi level in HSE06.", "The remaining notes are on the crystal's structure and ground state.", "The magnetic order is undecided, since the lowest states are too close to rank with confidence."]}, "run_times": {"this_property": ["HSE06 single point with band energies (10 atoms, 100 k-points, bands at 12 k-points, spin-polarised): 51 min on 16 vCPUs (Intel Xeon).", "HSE06 single point with band energies (10 atoms, 100 k-points, bands at 12 k-points, spin-polarised): 19 min on 32 vCPUs (Intel Xeon).", "PBEsol+U single point, 2 runs (10 atoms, 15 k-points, spin-polarised): 21 s to 2.1 min each on 4 vCPUs (Intel Xeon).", "PBEsol+U search for the lowest filling of the orbitals (10 atoms, 15 k-points, spin-polarised, light settings): 46 s on 4 vCPUs (Intel Xeon).", "Together these used 24 vCPU-hours."]}}